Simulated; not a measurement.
{"material": "Ir(001) on SrO(110) (rock salt structure)", "family": "metal films on oxides and halides", "design": {"metal": "Ir(001)", "substrate": "SrO(110)"}, "interface": "Ir(001) on SrO(110) (rock salt structure)", "metal_structure": "fcc", "model": "A clean film on a clean face, at 0 K. It is strained to a common cell with at least six of its atoms to a layer, and never to a smaller one or a multiple of that, even where the two lattices match, so it usually meets the face at many different sites. The work of adhesion is the work to part them, or twice the metal's surface energy if that is less. The contact angle follows from it by the Young–Dupré equation.", "method": "r²SCAN+rVV10 with PAW at 450 eV, in the DFT code. The learned potential PET-MAD searched for the face's reconstruction and the film's placing, and DFT relaxed the lowest that it found, with the ceramic's lower half held and the film's outer layers rigid. There is no dipole correction. Each material's crystal and surface energy, and an insulator's band edges, were calculated once beforehand, and aren't among this design's timed runs.", "check_against_measurements": {"summary": "The work of adhesion was compared with published wetting, mostly read at second hand (Harding 1970, Ogino 1973, Li 1992, Gladkikh 2015, and others). Nearly all is of liquid drops, whose works were divided by 0.78, the median ratio of the liquids' measured tensions to the calculated surface energies. On 46 pairs, changes were 0.73 J/m² off, against 0.84 for predicting none, but changes of substrate alone were no better than predicting none, and Fe, Co and Ni on silica came out about 1 J/m² too low. So the least change is supported only for a change of metal. A single contact angle, fitted to all pairs, does better, at 0.60. Pairs that reacted in the laboratory were left out, though some are allowed here, such as Ti on MgO. The angle was not scored, and the height and the barrier are unchecked. Three pairs that were found later, on Y₂O₃ and BaTiO₃, were missed by 0.4 to 0.6 J/m², and leave those figures nearly as they are. Only 16 of the listed crystals were compared, so the rest are unchecked, as are films of Sb, Bi and compounds.", "properties": {"work of adhesion": {"bar": "missed, with an error in a change of 0.73 J/m² where at most 0.45 was allowed, and 73% of signs right where 80% were needed", "least_change_taken_as_resolved": "0.8 J/m²"}}, "failed": {"a work of adhesion's change between two substrates": "an error in a change of 0.68 J/m², against a bar of 0.45 and 0.60 for predicting no change"}}, "caution": "Some of these results are doubtful; see the notes after them.", "work_of_adhesion_J_per_m2": 2.08, "work_to_part_J_per_m2": 2.08, "work_to_part_before_sides_relax_J_per_m2": 2.48, "work_to_part_by_PET_MAD_J_per_m2": 1.64, "given_back_as_sides_relax_J_per_m2": {"film": 0.25, "ceramic": 0.15}, "contact_angle_degrees": 114, "metal_surface_energy_J_per_m2": 3.55, "ceramic_surface_energy_mean_of_both_faces_J_per_m2": 1.51, "first_layer_above_highest_ceramic_atom_angstrom": 2.41, "first_layer_to_nearest_ceramic_atom": {"Ir–O": {"least_angstrom": 2.11, "mean_angstrom": 3.11, "film_atoms": 8, "film_atoms_near_the_least": 3, "near_means_within_angstrom": 0.35}, "Ir–Sr": {"least_angstrom": 2.86, "mean_angstrom": 3.25, "film_atoms": 8, "film_atoms_near_the_least": 4, "near_means_within_angstrom": 0.35}}, "in_the_top_angstrom_of_a_cell_of_the_bare_face": "1 Sr and 1 O", "area_angstrom2": 56.1, "film_principal_strains": [0.0054, -0.0521], "angle_as_laid_between_film_shortest_in_plane_bond_and_face_shortest_repeat_degrees": 0.0, "k_mesh": [5, 3, 1], "electron_barrier_with_HSE06_edges_eV": 2.07, "ceramic_HSE06_gap_on_its_mesh_eV": 4.79, "barrier_range_over_the_middle_atoms_eV": 0.54, "barrier_definition": "The bulk's HSE06 conduction edge, lined up on the electrostatic potential at the slab's middle atoms, less the slab's r²SCAN+rVV10 Fermi level. The range is the span of those atoms' line-ups. That span is between single sites of a thin, relaxed slab, and isn't the mean's error. In 173 test designs the innermost atoms alone moved the mean by at most about 0.25 eV.", "bulk_HSE06_and_r2SCAN_edges_seconds_on_16_CPUs": 6, "structure_relaxed_by_PET_MAD": {"cell_angstrom": [[0.0, 5.14, 0.0], [-10.904, 0.0, 0.0], [0.0, 0.0, 26.546]], "elements": ["O", "O", "O", "Sr", "Sr", "Sr", "O", "O", "O", "Sr", "Sr", "Sr", "O", "O", "O", "Sr", "Sr", "Sr", "O", "O", "O", "Sr", "Sr", "Sr", "O", "O", "O", "Sr", "Sr", "Sr", "Ir", "Ir", "Ir", "Ir", "Ir", "Ir", "Ir", "Ir", "Ir", "Ir", "Ir", "Ir", "Ir", "Ir", "Ir", "Ir", "Ir", "Ir", "Ir", "Ir", "Ir", "Ir", "Ir", "Ir", "Ir", "Ir", "Ir", "Ir", "Ir", "Ir", "Ir", "Ir"], "positions_angstrom": [[-7.27, 2.57, 5.587], [-3.635, 2.57, 5.587], [-0.0, 2.57, 5.587], [-7.271, 5.14, 5.5], [-3.636, 5.14, 5.5], [-0.001, 5.14, 5.5], [-5.453, 5.14, 7.137], [-1.818, 5.14, 7.137], [-9.088, 5.14, 7.137], [-5.453, 2.57, 7.178], [-1.818, 2.57, 7.178], [-9.088, 2.57, 7.178], [-7.27, 2.57, 9.046], [-3.635, 2.57, 9.046], [0.0, 2.57, 9.046], [-7.27, 0.0, 9.046], [-3.635, 0.0, 9.046], [0.0, 0.0, 9.046], [-5.47, 0.006, 10.816], [-1.818, -0.009, 10.897], [-9.07, 0.006, 10.816], [-5.488, 2.575, 10.861], [-1.818, 2.56, 10.96], [-9.049, 2.575, 10.862], [-7.272, 2.622, 12.676], [-3.835, 2.552, 12.662], [0.193, 2.551, 12.656], [-7.27, 0.029, 12.568], [-3.709, -0.019, 12.566], [0.072, -0.019, 12.565], [-8.66, 5.269, 15.278], [-5.887, 5.268, 15.279], [-3.151, 5.212, 15.372], [-11.396, 5.212, 15.373], [-7.276, 7.79, 14.8], [-4.383, 7.66, 14.763], [-1.82, 7.942, 15.077], [-10.165, 7.655, 14.756], [-9.996, 6.52, 17.179], [-7.275, 6.543, 17.145], [-4.555, 6.521, 17.177], [-1.823, 6.539, 17.241], [-9.963, 3.901, 17.136], [-7.276, 3.931, 17.106], [-4.587, 3.903, 17.138], [-1.822, 3.954, 17.287], [-8.64, 5.224, 19.129], [-5.914, 5.224, 19.129], [-3.188, 5.224, 19.129], [-11.366, 5.224, 19.129], [-8.64, 7.794, 19.129], [-5.914, 7.794, 19.129], [-3.188, 7.794, 19.129], [-11.366, 7.794, 19.129], [-10.003, 6.509, 21.046], [-7.277, 6.509, 21.046], [-4.551, 6.509, 21.046], [-1.825, 6.509, 21.046], [-10.003, 3.939, 21.046], [-7.277, 3.939, 21.046], [-4.551, 3.939, 21.046], [-1.825, 3.939, 21.046]]}, "structure_relaxed_by_DFT": {"cell_angstrom": [[0.0, 5.14, 0.0], [-10.904, 0.0, 0.0], [0.0, 0.0, 26.546]], "elements": ["O", "O", "O", "Sr", "Sr", "Sr", "O", "O", "O", "Sr", "Sr", "Sr", "O", "O", "O", "Sr", "Sr", "Sr", "O", "O", "O", "Sr", "Sr", "Sr", "O", "O", "O", "Sr", "Sr", "Sr", "Ir", "Ir", "Ir", "Ir", "Ir", "Ir", "Ir", "Ir", "Ir", "Ir", "Ir", "Ir", "Ir", "Ir", "Ir", "Ir", "Ir", "Ir", "Ir", "Ir", "Ir", "Ir", "Ir", "Ir", "Ir", "Ir", "Ir", "Ir", "Ir", "Ir", "Ir", "Ir"], "positions_angstrom": [[-7.27, 2.57, 5.587], [-3.635, 2.57, 5.587], [-0.0, 2.57, 5.587], [-7.271, 5.14, 5.5], [-3.636, 5.14, 5.5], [-0.001, 5.14, 5.5], [-5.453, 5.14, 7.137], [-1.818, 5.14, 7.137], [-9.088, 5.14, 7.137], [-5.453, 2.57, 7.178], [-1.818, 2.57, 7.178], [-9.088, 2.57, 7.178], [-7.27, 2.57, 9.046], [-3.635, 2.57, 9.046], [0.0, 2.57, 9.046], [-7.27, 0.0, 9.046], [-3.635, 0.0, 9.046], [0.0, 0.0, 9.046], [-5.47, 0.006, 10.805], [-1.818, 0.0, 10.874], [-9.07, 0.006, 10.804], [-5.483, 2.576, 10.855], [-1.818, 2.57, 10.928], [-9.057, 2.576, 10.854], [-7.272, 2.603, 12.653], [-3.804, 2.574, 12.65], [0.168, 2.572, 12.649], [-7.271, 0.019, 12.542], [-3.703, 0.002, 12.536], [0.067, 0.001, 12.536], [-8.661, 5.247, 15.25], [-5.888, 5.247, 15.25], [-3.162, 5.186, 15.344], [-11.388, 5.188, 15.343], [-7.277, 7.763, 14.765], [-4.401, 7.69, 14.784], [-1.82, 7.916, 15.012], [-10.144, 7.684, 14.78], [-9.996, 6.508, 17.142], [-7.275, 6.514, 17.107], [-4.554, 6.508, 17.141], [-1.823, 6.52, 17.189], [-9.966, 3.895, 17.114], [-7.275, 3.905, 17.08], [-4.584, 3.894, 17.115], [-1.822, 3.928, 17.23], [-8.638, 5.209, 19.097], [-5.912, 5.209, 19.097], [-3.186, 5.209, 19.097], [-11.364, 5.209, 19.097], [-8.638, 7.779, 19.097], [-5.912, 7.779, 19.097], [-3.186, 7.779, 19.097], [-11.364, 7.779, 19.097], [-10.001, 6.494, 21.014], [-7.275, 6.494, 21.014], [-4.549, 6.494, 21.014], [-1.823, 6.494, 21.014], [-10.001, 3.924, 21.014], [-7.275, 3.924, 21.014], [-4.549, 3.924, 21.014], [-1.823, 3.924, 21.014]]}, "notes_on_the_results": {"warnings": ["The first layer's atoms have moved sideways against one another by 0.7 Å in rms, so that layer has turned or rearranged under the rest of the film, and the results are for that structure. In PET-MAD this placing takes 1.64 J/m² to part, against a median of 1.30 for all 16."]}, "run_times": ["search of a film's placings with PET-MAD (62 atoms): 93 s on 16 vCPUs (AMD EPYC).", "r²SCAN+rVV10 relaxation of a slab, 5 runs (30 to 62 atoms): 21 to 201 s each on 16 vCPUs (AMD EPYC, Intel Xeon).", "r²SCAN+rVV10 levels of a slab (62 atoms): 50 s on 16 vCPUs (AMD EPYC)."]}